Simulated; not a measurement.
{"formula": "LaAg2Zn10", "space_group": "Fmmm", "property": "relaxed structure and formation energy", "method": {"name": "r²SCAN", "program": "dft", "known_error": "On alloys and other crystals with few anions or none in our tests, it missed measured formation enthalpies by 0.05 eV per atom and volumes by 1.5% on average. Its competing phases and elements may have used any of our builds. Put on one zero, their energies agreed within 0.13 meV per atom in nine of ten, but about one magnetic run in fifty ended in another state."}, "notes": ["A learned potential took the relaxation's first steps, and DFT finished it. No distortion of lower symmetry was looked for, except any that an order of spins or orbitals brings, so the crystal may be unstable against one.", "The hull is built from a list of measured and predicted phases of these elements, in the same method. Most of those were relaxed by a learned potential and then loosely by DFT, which in a few left the potential's cell as it was.", "In our tests the cohesive energies of 22 transition metals missed by 0.4 eV per atom on average, and a compound carries its elements' errors in proportion.", "The states at the Fermi level are averaged over about 0.1 eV.", "A label such as Zn1 counts that element's sites, in the structure's order.", "The formation energy is relative to double hcp La, fcc Ag and hcp Zn.", "Our list of phases has no other structure of this formula, so none was compared."], "values": {"formation_energy_eV_per_atom": -0.163, "energy_above_hull_meV_per_atom": 72, "cohesive_energy_eV_per_atom": 2.04, "band_gap_eV": 0.0, "states_at_fermi_level_per_eV_per_atom": 0.33, "unenhanced_sommerfeld_coefficient_mJ_per_K2_per_mol_of_atoms": 0.78, "density_g_per_cm3": 7.79, "volume_Å3_per_atom": 16.53, "magnetic_order": "none", "dimensions_of_bonding": 3, "is_polar": false, "nearest_neighbours_Å": {"Zn–Zn": 2.57, "Ag–Ag": 2.62, "La–Zn": 3.24}, "neighbours": {"La": "16 Zn (4 at 3.24, 8 at 3.33 and 4 at 3.47 Å) and 4 Ag at 3.45 Å", "Ag": "2 Ag at 2.62 Å, 8 Zn (4 at 2.66 and 4 at 2.82 Å) and 2 La at 3.45 Å [icosahedron]", "Zn1": "10 Zn (4 at 2.59, 2 at 2.62 and 4 at 2.77 Å) and 2 La at 3.47 Å [icosahedron]", "Zn2": "8 Zn at 2.59 to 2.96 Å, 2 Ag at 2.66 Å and 2 La at 3.33 Å [distorted icosahedron]", "Zn3": "11 Zn at 2.57 to 3.21 Å, 2 Ag at 2.82 Å and 1 La at 3.24 Å"}, "lowest_mixture_of_other_formulas": [{"formula": "LaZn11", "space_group": "I4_1/amd", "share_of_atoms": 0.659, "formation_energy_eV_per_atom": -0.268, "structure_is_from": "the Materials Project"}, {"formula": "La2Ag2Zn15", "space_group": "R-3m", "share_of_atoms": 0.209, "formation_energy_eV_per_atom": -0.282, "structure_is_from": "Alexandria"}, {"formula": "Ag", "share_of_atoms": 0.132}], "energy_above_that_mixture_meV_per_atom": 72}, "structure": {"cell": {"a": 5.242, "b": 12.776, "c": 12.834}, "sites": [["La", "4a", 0, 0, 0], ["Ag", "8e", 0.25, 0.25, 0], ["Zn", "8d", 0.25, 0, 0.25], ["Zn", "16m", 0, 0.1108, 0.3846], ["Zn", "16m", 0, 0.1774, 0.1805]], "relaxed_in": "r²SCAN", "before_relaxation": {"source": "a calculated one from the Alexandria database", "space_group": "Fmmm", "cell": {"a": 5.416, "b": 12.848, "c": 12.879}, "sites": [["La", "4a", 0, 0, 0], ["Ag", "8e", 0.25, 0.25, 0], ["Zn", "8d", 0.25, 0, 0.25], ["Zn", "16m", 0, 0.1086, 0.3862], ["Zn", "16m", 0, 0.1767, 0.18]]}}, "notes_on_the_results": {"notes": ["No lower state came from starting with parallel spins."]}, "run_times": {"relaxation_and_ground_state": ["The learned potential PET-MAD, first guess at the structure, which DFT may not use (13 atoms): 14 s on 4 vCPUs (AMD EPYC).", "r²SCAN single point, 4 runs (13 atoms): from 10 s (160 k-points, light settings) to 31 s (160 k-points, spin-polarised, light settings) on 4 vCPUs, summing to 73 s.", "r²SCAN single point (13 atoms, 384 k-points): 9 s on 16 vCPUs (AMD EPYC).", "r²SCAN relaxation, 2 runs (13 atoms, 5 steps): 11 s (180 k-points) and 14 s (384 k-points) on 16 vCPUs (AMD EPYC).", "r²SCAN single point with band energies (13 atoms, 256 k-points, bands at 224 k-points): 19 s on 16 vCPUs (Intel Xeon).", "Together these used 20 vCPU-minutes."]}}